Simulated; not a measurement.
{"formula": "HfNb15", "space_group": "Pm-3m", "property": "phonon-limited electrical resistivity", "method": {"name": "Harmonic phonons and their coupling to the electrons by linear response in PBEsol, with spin–orbit coupling, and then the Boltzmann equation, whose result our own script scales to the converged plasma energy", "program": "dft", "known_error": "In our tests on 16 heavy metals it gave 0.6 to 1.3 times the measured resistivities, and typically 0.85 times."}, "notes": ["Its metals are perfectly ordered here, and a real alloy of them may not be. The resistivity is the ordered model's. Scattering by disorder is left out, and can far outweigh the phonons', so the disordered alloy's may be many times higher.", "The mesh of phonons stands for a supercell 13 Å wide. The electrons' smearing of 0.4 eV, with which the phonons were calculated, can hide a weak charge-density wave. For the sums over the Fermi surface, the phonons and their coupling were interpolated onto a much denser mesh.", "In our tests on 19 superconductors, which were without spin–orbit coupling, λ in PBEsol missed the value inferred from experiment by a factor of 1.4 on average.", "It's in PBEsol since we don't run r²SCAN's linear response with spin–orbit coupling."], "caution": "Some of these results are doubtful; see the notes after them.", "values": {"resistivity_300K_microohm_cm": 30, "resistivity_rise_300K_percent_per_K": 0.35, "resistivity_77K_microohm_cm": 5.3, "resistivity_of_8nm_wire_along_best_of_three_axes_300K_microohm_cm": 37, "current_weighted_mean_free_path_300K_nm": 1.9, "drude_lifetime_300K_fs": 3.1, "electronic_thermal_conductivity_by_wiedemann_franz_300K_W_per_m_K": 25, "plasma_energy_eV": 7.3, "root_mean_square_fermi_speed_1e6_m_per_s": 0.5, "states_of_both_spins_at_fermi_level_per_eV_per_atom": 1.48, "electron_phonon_coupling_lambda": 1.47, "transport_electron_phonon_coupling": 1.39, "phonon_energy_below_which_half_of_the_transport_coupling_lies_meV": 15, "phonon_energy_below_which_half_of_the_resistivity_at_77K_lies_meV": 13}, "structure": {"cell": {"a": 6.636}, "sites": [["Hf", "1a", 0, 0, 0], ["Nb", "1b", 0.5, 0.5, 0.5], ["Nb", "3c", 0, 0.5, 0.5], ["Nb", "3d", 0.5, 0, 0], ["Nb", "8g", 0.2536, 0.2536, 0.2536]], "relaxed_in": "r²SCAN", "starting_structure": "a guess, made by putting other elements into another crystal's structure, and relaxing or resizing it with learned potentials"}, "ground_state": {"method": "r²SCAN", "program": "dft", "energy_above_hull_meV_per_atom": 20, "magnetic_order": "none"}, "notes_on_the_results": {"notes": ["The values aren't for the structure given, but for the one to which it relaxes again in PBEsol without spin–orbit coupling, where its volume is 3.0% smaller.", "In μΩ cm, the resistivity is 1207 times the transport coupling, λ_tr, over the square of the plasma energy in eV, times 0.97 for how fully 300 K excites the phonons, and times 0.98 for the rest: the current favours the states that scatter least, and the bands change within kT of the Fermi level. The rise with temperature and the value at 77 K are by Ziman's formula, which at 77 K lay 10 to 80% above the full Boltzmann equation in our tests.", "The mean free path is so short that a real crystal's resistivity would begin to saturate, below the value given. The wire is a square one along an edge of the cubic cell, whose walls scatter every electron diffusely. Wires in other directions may differ: in our two tests on cubic metals, they gave up to 7% more in NiAl, and about twice as much in ReO₃.", "The mean free path isn't scaled to the converged plasma energy, and its convergence with the mesh for the Fermi surface wasn't checked. With an eighth of the points on the mesh for the Fermi surface, the resistivity comes out within 1%, and the wire's differs by under 1%. The full mesh's density of states is within 3% of the converged one. There were 2 runs, in which the phonons' mesh, the k-points and the Fermi surface's mesh stood for supercells of the following widths. At 11, 34 and 91 Å, the softest phonons depended much on their interpolation, and λ was 1.48. The run at 13, 39 and 92 Å gave this result.", "Its λ is over 1.3, and one so large is often overstated. In our test, three compounds with one got about two to three times the λ that measurements give. The resistivity rises with λ."]}, "run_times": {"this_property": ["PBEsol single point, 2 runs (16 atoms): 5 s (32 k-points) and 17 s (500 k-points) on 4 vCPUs (Intel Xeon).", "PBEsol relaxation (16 atoms, 128 k-points, 5 steps): 14 s on 4 vCPUs (Intel Xeon).", "PBEsol+SOC DFPT electron–phonon coupling with its ground state, Boltzmann resistivity and Eliashberg equations, 2 runs (16 atoms): 53 min (6×6×6 k-mesh, 2×2×2 q-mesh, 14×14×14 fine k- and q-mesh) and 2.0 h (108 k-points, 4-point q-mesh, 2,048-point fine k- and q-mesh) on 60 vCPUs (Intel Xeon).", "Together these used 175 vCPU-hours."]}}